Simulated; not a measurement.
{"formula": "NaLuCl4", "space_group": "Pbcn", "property": "spin–orbit splittings at the band edges", "method": {"name": "r²SCAN with spin–orbit coupling", "program": "dft", "known_error": "In our tests on 11 semiconductors with no atom heavier than tellurium, r²SCAN's split-off energies were typically 5% under the measured ones (in Carrier and Wei, arXiv:cond-mat/0403409), while its gaps are usually too narrow, and its spin splittings have had only one test against measurement (Sakano et al., arXiv:1205.3005)."}, "notes": ["The bands, and so the gap, were made self-consistent with spin–orbit coupling, with no atom moved.", "The crystal has an inversion, which with time reversal keeps every level twofold, so no band's spins are split.", "Coordinates of k are in the reciprocal axes of the conventional cell.", "The remaining notes are on the crystal's structure and ground state.", "The gap of a halide in r²SCAN+rVV10 is typically 25 to 35% too narrow, by our tests."], "values": {"r²SCAN_gap_without_the_coupling_eV": 5.53, "r²SCAN_gap_with_the_coupling_eV": 5.51, "valence_top_at": "near k = (0.13, 0, 0)", "conduction_bottom_at": "near k = (0, 0, 0.46)", "valence_spin_splitting_meV": 0, "valence_spin_splitting_coefficient_α_eV_Å": 0, "conduction_spin_splitting_meV": 0, "conduction_spin_splitting_coefficient_α_eV_Å": 0}, "structure": {"cell": {"a": 6.1, "b": 15.686, "c": 6.531}, "sites": [["Na", "4c", 0, 0.181, 0.25], ["Lu", "4c", 0, 0.4271, 0.25], ["Cl", "8d", 0.2371, 0.4495, 0.5766], ["Cl", "8d", 0.2437, 0.3162, 0.0969]], "relaxed_in": "r²SCAN+rVV10", "starting_structure": "a calculated one from the Materials Project"}, "ground_state": {"method": "r²SCAN+rVV10", "program": "dft", "energy_above_hull_meV_per_atom": 0, "magnetic_order": "none"}, "notes_on_the_results": {"notes": ["Without the coupling, neither edge is a threefold level that lies clear of the other bands, so no split-off energy is given."]}, "run_times": {"this_property": ["r²SCAN single point (24 atoms, 18 k-points): 23 s on 4 vCPUs (AMD EPYC).", "r²SCAN single point (24 atoms, 60 k-points): 30 s on 16 vCPUs (Intel Xeon).", "r²SCAN single point with band energies (24 atoms, 18 k-points, bands at 37 k-points): 16 s on 16 vCPUs (AMD EPYC).", "r²SCAN single point with band energies, 2 runs (24 atoms, 18 k-points): 23 s (bands at 8 k-points) and 34 s (bands at 7 k-points) on 4 vCPUs (AMD EPYC).", "r²SCAN+SOC single point with band energies (24 atoms, 18 k-points, with a search for the band edges over many further k-points): 29 s on 16 vCPUs (AMD EPYC).", "Together these used 25 vCPU-minutes."]}}